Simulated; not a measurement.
{"formula": "Cu2SiSe3", "space_group": "Cc", "property": "Bader charges", "method": {"name": "r²SCAN, with Bader's analysis of the density", "program": "our DFT code", "known_error": "In our tests on over 100 crystals, our DFT code's and VASP's mean charges of an element differed by 0.01 e in the median, and by about 0.3 e at most, in perchlorates, where our DFT code's match a calculation with all the electrons."}, "notes": ["A Bader charge is not an oxidation state: in a salt it's usually smaller, and in an alloy it also counts how the atoms share the space.", "Our own script averages the atoms' charges, and gives any maximum of the density on a bond between two like atoms of a non-metal or metalloid to those atoms.", "The remaining notes are on the crystal's structure and ground state.", "r²SCAN puts Cu's and Ag's filled d levels too high, so such a compound's gap is typically 0.6 to 1.1 eV too narrow, and can close."], "values": {"mean_charges_e": {"Cu": 0.42, "Si": 1.96, "Se": -0.94}, "mean_basin_volumes_Å3": {"Cu": 15.0, "Si": 10.1, "Se": 28.0}}, "structure": {"cell": {"a": 6.676, "b": 11.729, "c": 6.681, "beta": 108.48}, "sites": [["Cu", "4a", 0, 0.0869, 0], ["Cu", "4a", 0.0093, 0.2549, 0.5022], ["Si", "4a", 0.0264, 0.4152, 0.0232], ["Se", "4a", 0.383, 0.4153, 0.1219], ["Se", "4a", 0.3877, 0.0786, 0.1438], ["Se", "4a", 0.388, 0.2417, 0.6259]], "relaxed_in": "r²SCAN", "starting_structure": "a calculated one from the Materials Project"}, "ground_state": {"method": "r²SCAN", "program": "our DFT code", "energy_above_hull_meV_per_atom": 19, "magnetic_order": "none"}, "run_times": {"this_property": ["Our DFT code, r²SCAN single point with Bader charges (12 atoms, 180 k-points): 66 s on 4 vCPUs (AMD EPYC)."]}}